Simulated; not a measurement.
{"formula": "Ta2NbV", "space_group": "P4/mmm", "property": "optical response and colour of a metal", "method": {"name": "r²SCAN", "program": "dft", "known_error": "In our tests on 21 metals, its reflectance near 633 nm missed the measured one by 4 percentage points in the median, but by 19 to 28 in copper, TiN and AuAl₂, and in an earlier test by 38 in VN."}, "notes": ["The spectrum is that of independent particles, without local fields or spin–orbit coupling. The free electrons' damping isn't calculated, but taken as 0.1 eV. The transitions between bands are smeared by 0.1 eV, and their lifetimes, which would smooth peaks and dips, are left out.", "A reflectance is a flat surface's at normal incidence, and the colour is that of its mirror reflection in daylight. They and ε are means over polarisations. The film is free-standing and has that mean ε, and the sunlight is AM1.5G. The sphere is far smaller than the wavelength, and a value for a range is a mean over photon energy.", "These are the figures of the magnetic order that is given, and can change much with that order. The plasma energy and colour can be far off if the moments are false.", "The lowest plasmon is taken as the first energy at which ε₁ rises through zero with an ε₂ under 2, or under 5 if that zero is sharp. The strongest peak of energy loss can lie far higher. Over 8 eV ε₁ often grazes zero, so the plasmon can be many eV wide, and another zero could have counted. Its energy hasn't been tested against measurement.", "The remaining notes are on the crystal's structure and ground state.", "r²SCAN can give a metal moments that are too large, or that the real one lacks, and can choose the wrong order."], "values": {"unscreened_plasma_energy_of_free_electrons_eV": 5.39, "least_unscreened_plasma_energy_over_polarisations_eV": 4.75, "polarisation_of_plasmon_and_onset": "across c", "lowest_plasmon_eV": 14.2, "interband_onset_eV": null, "reflectance_percent": {"450 nm": 51, "550 nm": 52, "633 nm": 53, "650 nm": 55}, "permittivity_at_633_nm": {"ε1": -2.1, "ε2": 17}, "interband_ε2": {"0.5 eV": 95, "0.75 eV": 97, "1 eV": 45, "1.25 eV": 26, "1.5 eV": 19, "2 eV": 17, "3 eV": 18, "5 eV": 16}, "plasmonic_quality_−ε1/ε2_at_633_nm": 0.12, "colour_CIELAB": {"L*": 77, "a*": 0, "b*": 1, "C*": 1}, "sunlight_absorbed_by_an_opaque_piece_percent": 35, "daylight_through_a_10_nm_film_percent": 24, "width_of_hyperbolic_range_eV": 0.0, "absorption_of_a_small_sphere_in_water_um2_per_um3": {"400 to 700 nm": 14, "700 to 1350 nm": 4.4}, "mean_interband_ε2_from_800_to_2500_nm": 54}, "structure": {"cell": {"a": 3.268, "c": 6.411}, "sites": [["Ta", "2g", 0, 0, 0.2595], ["Nb", "1c", 0.5, 0.5, 0], ["V", "1d", 0.5, 0.5, 0.5]], "relaxed_in": "r²SCAN", "starting_structure": "a calculated one from the Alexandria database"}, "ground_state": {"method": "r²SCAN", "program": "dft", "energy_above_hull_meV_per_atom": 63, "magnetic_order": "antiferromagnetic"}, "notes_on_the_results": {"notes": ["The free electrons' plasma energy is 5.39 eV (5.7 across c and 4.8 along c). The plasmon is given for light polarised across c, where the crystal conducts best. That polarisation's ε₁ first rises through zero at 2.11 eV, but with an ε₂ of 18 that is too damped to count as a plasmon. The lowest zero that is sharp, or has little loss, is the plasmon at 14.20 eV.", "Up to 8 eV, the mean ε₂ of the transitions between bands has a local peak of 18 at 4.6 eV. For light polarised across c, the ε₂ of the transitions between bands is already over 1 at 0.3 eV, the lowest energy that is looked at, so no onset is given. A clear window, in which it stays under 1 just above the plasmon, is looked for only where the plasmon lies under 5 eV.", "At 633 nm, depending on the polarisation, it reflects 54% across c and 51% along c, a contrast of 3 points.", "Between 0.5 and 5 eV, a small sphere of it in water absorbs with its most prominent peak at 4.16 eV, where its cross-section for each volume is 30 μm² per μm³ and ε is 1.4 + 13i for the polarisation that absorbs most. The sphere's plasmon needs ε₁ near −3.5 and a small ε₂.", "From 3.76 eV to 4.14 eV, ε₁ is negative for one polarisation and positive for another, and that is the widest of several such stretches. But to count as hyperbolic it has to be larger in size than ε₂ in both, and no such range is 0.05 eV wide. Within that stretch it comes nearest at 4.07 eV, where ε is −0.59 + 14i across c and 0.59 + 13i along c."]}, "run_times": {"this_property": ["r²SCAN single point with independent-particle optics (8 atoms, 800 k-points, 400-point k-mesh for the optics, 135 bands, k·p interpolation between the k-points, spin-polarised): 4.4 min on 4 vCPUs (Intel Xeon)."]}}